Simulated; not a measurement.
{"formula": "ErYCu2O4", "space_group": "P-3m1", "property": "refractive index and optical absorption", "method": {"name": "r²SCAN by independent particles, moved to HSE06's gap, without excitons, local fields, phonons or spin–orbit coupling", "program": "our DFT code", "known_error": "We have no test with 4f electrons held in the core, and in our tests on 54 other crystals with direct gaps over 1.2 eV, it missed the refractive index measured below the gap by 3% on average."}, "notes": ["The 4f electrons of Er are held in the core, so every transition from or to them is missing, and the real crystal can absorb light below these onsets.", "The onsets share the error of HSE06's gap. In our tests on 80 compounds of Cu or Ag, HSE06 missed the measured gap by 0.35 eV on average, and was usually too narrow.", "The remaining notes are on the crystal's structure and ground state.", "Er is calculated as trivalent, with its 4f electrons held in the core, so their moment and levels are left out. Its PAW file is pslibrary's, regenerated with an added f projector that was set by agreement with VASP.", "r²SCAN binds monovalent Cu in oxides too weakly against divalent Cu and the metal, by about 0.1 eV for each Cu atom in our test against measurement. So it makes Cu₂O unstable against CuO and Cu, though the real one is stable.", "r²SCAN puts Cu's and Ag's filled d levels too high, so such a compound's gap is typically 0.8 to 1.5 eV too narrow, and can close."], "structure": {"cell": {"a": 3.503, "c": 11.331}, "sites": [["Er", "1a", 0, 0, 0], ["Y", "1b", 0, 0, 0.5], ["Cu", "2d", "1/3", "2/3", 0.2486], ["O", "2d", "1/3", "2/3", 0.089], ["O", "2d", "1/3", "2/3", 0.4083]], "relaxed_in": "r²SCAN", "starting_structure": "a calculated one from the Open Quantum Materials Database"}, "values": {"refractive_index_at_long_wavelengths": 2.06, "electronic_permittivity": 4.24, "refractive_index_at_589_nm": 2.14, "refractive_index_at_589_nm_by_polarisation": {"across c": 2.2, "along c": 2.01}, "birefringence_at_long_wavelengths": 0.147, "birefringence_at_589_nm": 0.189, "abbe_number": 17, "onset_of_direct_absorption_at_1_per_μm_eV": 4.07, "onset_above_band_gap_eV": 0.11, "onset_of_direct_absorption_at_10_per_μm_eV": 4.12, "direct_absorption_at_589_nm_per_μm": 0, "efficiency_of_an_ideal_solar_cell_0.5_μm_thick_by_direct_absorption_percent": 0.0}, "ground_state": {"method": "r²SCAN", "program": "our DFT code", "energy_above_hull_meV_per_atom": 24, "magnetic_order_without_4f_moments": "none"}, "notes_on_the_results": {"notes": ["Every transition is moved up by 1.04 eV, which makes the least direct gap 4.07 eV, as in HSE06. The band gap in HSE06 is 3.96 eV, and without phonons nothing is absorbed between the two.", "The transition across r²SCAN's least direct gap, at M, is allowed: its Kane energy 2|p|²/m is 2.52 eV, as a mean over polarisations (3.8 across c and 0.00 along c).", "Some polarisation reaches 1 per μm at 4.07 eV, and at 4.20 eV all of them do, a spread of 0.13 eV. By axis, it is first reached at 4.07 eV across c and 4.20 eV along c.", "Up to 11 eV, the mean ε₂, smoothed by 0.1 eV, has 5 peaks, of which the lowest in energy and the most prominent are 7.8 at 5.0 eV, 2.6 at 6.2 eV, 4.1 at 7.6 eV and 4.4 at 9.0 eV."]}, "run_times": {"this_property": ["Our DFT code, HSE06 single point with band energies (8 atoms, 98 k-points, bands at 4 k-points): 35 s on 16 vCPUs (Intel Xeon).", "Our DFT code, r²SCAN single point with independent-particle optics (8 atoms, 192 k-points, 78 bands, k·p interpolation between the k-points): 55 s on 4 vCPUs (Intel Xeon).", "Our DFT code, r²SCAN single point with independent-particle optics (8 atoms, 192 k-points, 1 k-point for the optics, 24 empty bands): 13 s on 4 vCPUs (Intel Xeon).", "Together these used 14 vCPU-minutes."]}}